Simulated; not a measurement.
{"series": "on several surfaces: first GaMe₃ binds at X–H and loses Me as CH₄; and in this step N₂H₄ replaces the grafted group's Me with NHNH₂, releasing CH₄", "what_changes": "the surface", "about": "These values are gathered from the members' own records, and the series may have further members that aren't given here. A pair of members is compared in the methods that have both. The methods disagree on it if two put it in opposite orders, each by more than any stated margin, and it's otherwise too close to tell if one is within that margin. Signs are counted likewise. A percentage is null where the mean size is within the margin. Agreement between methods doesn't show that they're right.", "quantities": [{"quantity": "the barrier from the lowest earlier minimum on the surface to the saddle, in eV", "methods_and_checks": [{"for": ["GaN(10-10), with one NH₂ on each top Ga and one H on each top N"], "about": "Plane-wave PAW DFT on slabs in VASP 6.6.1, with no zero-point terms. A learned potential proposed the structures, r²SCAN+rVV10 converged them, and any other method is a single point on those. This sort of step missed our check against measurements. Against 4 measured apparent activation energies, of silanes with silica's OH and of water with Al–CH₃, with zero-point terms added, r²SCAN+rVV10 was off by 0.27 eV on average (31% of their mean size), and too low in 2. On the same structures the error was 0.26 eV (30%) in HSE06-D3(BJ), 0.28 eV (33%) in rev-vdW-DF2, 0.48 eV (56%) in RPBE. Of 5 differences over 0.3 eV between those cases, r²SCAN+rVV10 had the right sign in 3, and was off by 0.45 eV (55%) on average. One reference was measured in supercritical CO₂, and one is our slope through two measured rates. No barrier of a metal precursor, or on a nitride, was checked. As a rough test of energies, one molecule's ligand exchanges in r²SCAN+rVV10 released this share of a whole cycle's measured heat, which includes the film's condensation: 72% for Al₂O₃. These checks, and any counts of repeated searches, are from calculations in our DFT code, another code. On our DFT code's structures for 81 cases, VASP's barriers and energies differed from that code's by a mean 0.016 eV in r²SCAN+rVV10 (1.4% of their mean size), by 0.009 eV or less in HSE06-D3(BJ) and RPBE (under 1%), and by 0.031 eV in rev-vdW-DF2 (3%). In the 38 quickest of 64 cases that were repeated whole, r²SCAN+rVV10's values differed by a median 0.013 eV (1%). But three of those searches ended with another path or site, and had values up to fourfold, or 1.5 eV, apart. RPBE has no dispersion term, so can put a state that dispersion binds, as it does a large adsorbed molecule, far too high. The methods' agreement is therefore also counted without it."}, {"for": ["α-cristobalite SiO₂(101) with 4.9 single silanols per nm²", "β-Si₃N₄(0001) with 6.0 NH₂ and 6.0 NH per nm²"], "about": "Plane-wave PAW DFT on slabs in VASP 6.6.1, with no zero-point terms. A learned potential proposed the structures, r²SCAN+rVV10 converged them, and any other method is a single point on those. This sort of step missed our check against measurements. Against 4 measured apparent activation energies, of silanes with silica's OH and of water with Al–CH₃, with zero-point terms added, r²SCAN+rVV10 was off by 0.27 eV on average (31% of their mean size), and too low in 2. On the same structures the error was 0.26 eV (30%) in HSE06-D3(BJ), 0.28 eV (33%) in rev-vdW-DF2, 0.48 eV (56%) in RPBE. Of 5 differences over 0.3 eV between those cases, r²SCAN+rVV10 had the right sign in 3, and was off by 0.45 eV (55%) on average. One reference was measured in supercritical CO₂, and one is our slope through two measured rates. No barrier of a metal precursor, or on a nitride, was checked. As a rough test of energies, one molecule's ligand exchanges in r²SCAN+rVV10 released this share of a whole cycle's measured heat, which includes the film's condensation: 72% for Al₂O₃. These checks, and any counts of repeated searches, are from calculations in our DFT code, another code. On our DFT code's structures for 81 cases, VASP's barriers and energies differed from that code's by a mean 0.016 eV in r²SCAN+rVV10 (1.4% of their mean size), by 0.009 eV or less in HSE06-D3(BJ) and RPBE (under 1%), and by 0.031 eV in rev-vdW-DF2 (3%). In the 38 quickest of 64 cases that were repeated whole, r²SCAN+rVV10's values differed by a median 0.013 eV (1%). But three of those searches ended with another path or site, and had values up to fourfold, or 1.5 eV, apart. RPBE has no dispersion term, so can put a state that dispersion binds, as it does a large adsorbed molecule, far too high. The methods' agreement is therefore also counted without it. A value “on a cluster” is a hybrid's on the slab, corrected to the named method on a cluster that is cut from it, and so isn't independent of that hybrid's."}], "members": [{"member": "GaN(10-10), with one NH₂ on each top Ga and one H on each top N", "r²SCAN+rVV10": 1.96, "HSE06-D3(BJ)": 2.02, "rev-vdW-DF2": 1.84, "RPBE": 1.72}, {"member": "α-cristobalite SiO₂(101) with 4.9 single silanols per nm²", "r²SCAN+rVV10": 1.26, "CCSD(T) on a cluster": 1.54, "HSE06-D3(BJ)": 1.35, "rev-vdW-DF2": 1.22, "RPBE": 1.37, "ωB97M-V on a cluster": 1.49}, {"member": "β-Si₃N₄(0001) with 6.0 NH₂ and 6.0 NH per nm²", "r²SCAN+rVV10": 1.49, "HSE06-D3(BJ)": 1.57, "rev-vdW-DF2": 1.46, "RPBE": 1.63, "ωB97M-V on a cluster": 1.69}], "agreement": {"margin": 0.03, "all methods but RPBE and CCSD(T) on a cluster and ωB97M-V on a cluster": {"on_each_member's_sign": {"agree": 3, "disagree": 0}, "on_each_pair's_order": {"agree": 3, "disagree": 0}}, "all methods": {"on_each_member's_sign": {"agree": 3, "disagree": 0}, "on_each_pair's_order": {"agree": 3, "disagree": 0}}, "HSE06-D3(BJ) against r²SCAN+rVV10": {"on_each_member's_sign": {"agree": 3, "disagree": 0}, "on_each_pair's_order": {"agree": 3, "disagree": 0}, "mean_difference": 0.0767, "mean_absolute_difference_as_percent_of_the_mean_size": 4.9, "mean_absolute_difference_in_changes_between_members_as_percent_of_their_mean_size": 4.3}, "rev-vdW-DF2 against r²SCAN+rVV10": {"on_each_member's_sign": {"agree": 3, "disagree": 0}, "on_each_pair's_order": {"agree": 3, "disagree": 0}, "mean_difference": -0.0633, "mean_absolute_difference_as_percent_of_the_mean_size": 4.0, "mean_absolute_difference_in_changes_between_members_as_percent_of_their_mean_size": 12.9}, "RPBE against r²SCAN+rVV10": {"on_each_member's_sign": {"agree": 3, "disagree": 0}, "on_each_pair's_order": {"agree": 3, "disagree": 0}, "mean_difference": 0.00333, "mean_absolute_difference_as_percent_of_the_mean_size": 10.4, "mean_absolute_difference_in_changes_between_members_as_percent_of_their_mean_size": 54.3}, "ωB97M-V on a cluster against r²SCAN+rVV10": {"on_each_member's_sign": {"agree": 2, "disagree": 0}, "on_each_pair's_order": {"agree": 1, "disagree": 0}, "mean_difference": 0.215, "mean_absolute_difference_as_percent_of_the_mean_size": 15.6, "mean_absolute_difference_in_changes_between_members_as_percent_of_their_mean_size": 13.0}}}, {"quantity": "the largest rise on the whole way from the reactants to the products, any desorption included, in eV", "methods_and_checks": [{"for": ["GaN(10-10), with one NH₂ on each top Ga and one H on each top N"], "about": "Plane-wave PAW DFT on slabs in VASP 6.6.1, with no zero-point terms. A learned potential proposed the structures, r²SCAN+rVV10 converged them, and any other method is a single point on those. This sort of step missed our check against measurements. Against 4 measured apparent activation energies, of silanes with silica's OH and of water with Al–CH₃, with zero-point terms added, r²SCAN+rVV10 was off by 0.27 eV on average (31% of their mean size), and too low in 2. On the same structures the error was 0.26 eV (30%) in HSE06-D3(BJ), 0.28 eV (33%) in rev-vdW-DF2, 0.48 eV (56%) in RPBE. Of 5 differences over 0.3 eV between those cases, r²SCAN+rVV10 had the right sign in 3, and was off by 0.45 eV (55%) on average. One reference was measured in supercritical CO₂, and one is our slope through two measured rates. No barrier of a metal precursor, or on a nitride, was checked. As a rough test of energies, one molecule's ligand exchanges in r²SCAN+rVV10 released this share of a whole cycle's measured heat, which includes the film's condensation: 72% for Al₂O₃. These checks, and any counts of repeated searches, are from calculations in our DFT code, another code. On our DFT code's structures for 81 cases, VASP's barriers and energies differed from that code's by a mean 0.016 eV in r²SCAN+rVV10 (1.4% of their mean size), by 0.009 eV or less in HSE06-D3(BJ) and RPBE (under 1%), and by 0.031 eV in rev-vdW-DF2 (3%). In the 38 quickest of 64 cases that were repeated whole, r²SCAN+rVV10's values differed by a median 0.013 eV (1%). But three of those searches ended with another path or site, and had values up to fourfold, or 1.5 eV, apart. RPBE has no dispersion term, so can put a state that dispersion binds, as it does a large adsorbed molecule, far too high. The methods' agreement is therefore also counted without it."}, {"for": ["α-cristobalite SiO₂(101) with 4.9 single silanols per nm²", "β-Si₃N₄(0001) with 6.0 NH₂ and 6.0 NH per nm²"], "about": "Plane-wave PAW DFT on slabs in VASP 6.6.1, with no zero-point terms. A learned potential proposed the structures, r²SCAN+rVV10 converged them, and any other method is a single point on those. This sort of step missed our check against measurements. Against 4 measured apparent activation energies, of silanes with silica's OH and of water with Al–CH₃, with zero-point terms added, r²SCAN+rVV10 was off by 0.27 eV on average (31% of their mean size), and too low in 2. On the same structures the error was 0.26 eV (30%) in HSE06-D3(BJ), 0.28 eV (33%) in rev-vdW-DF2, 0.48 eV (56%) in RPBE. Of 5 differences over 0.3 eV between those cases, r²SCAN+rVV10 had the right sign in 3, and was off by 0.45 eV (55%) on average. One reference was measured in supercritical CO₂, and one is our slope through two measured rates. No barrier of a metal precursor, or on a nitride, was checked. As a rough test of energies, one molecule's ligand exchanges in r²SCAN+rVV10 released this share of a whole cycle's measured heat, which includes the film's condensation: 72% for Al₂O₃. These checks, and any counts of repeated searches, are from calculations in our DFT code, another code. On our DFT code's structures for 81 cases, VASP's barriers and energies differed from that code's by a mean 0.016 eV in r²SCAN+rVV10 (1.4% of their mean size), by 0.009 eV or less in HSE06-D3(BJ) and RPBE (under 1%), and by 0.031 eV in rev-vdW-DF2 (3%). In the 38 quickest of 64 cases that were repeated whole, r²SCAN+rVV10's values differed by a median 0.013 eV (1%). But three of those searches ended with another path or site, and had values up to fourfold, or 1.5 eV, apart. RPBE has no dispersion term, so can put a state that dispersion binds, as it does a large adsorbed molecule, far too high. The methods' agreement is therefore also counted without it. A value “on a cluster” is a hybrid's on the slab, corrected to the named method on a cluster that is cut from it, and so isn't independent of that hybrid's."}], "members": [{"member": "GaN(10-10), with one NH₂ on each top Ga and one H on each top N", "r²SCAN+rVV10": 1.96, "HSE06-D3(BJ)": 2.02, "rev-vdW-DF2": 1.84, "RPBE": 1.83}, {"member": "α-cristobalite SiO₂(101) with 4.9 single silanols per nm²", "r²SCAN+rVV10": 1.26, "CCSD(T) on a cluster": 1.54, "HSE06-D3(BJ)": 1.35, "rev-vdW-DF2": 1.22, "RPBE": 1.37, "ωB97M-V on a cluster": 1.49}, {"member": "β-Si₃N₄(0001) with 6.0 NH₂ and 6.0 NH per nm²", "r²SCAN+rVV10": 1.49, "HSE06-D3(BJ)": 1.57, "rev-vdW-DF2": 1.46, "RPBE": 1.63, "ωB97M-V on a cluster": 1.69}], "agreement": {"margin": 0.03, "all methods but RPBE and CCSD(T) on a cluster and ωB97M-V on a cluster": {"on_each_member's_sign": {"agree": 3, "disagree": 0}, "on_each_pair's_order": {"agree": 3, "disagree": 0}}, "all methods": {"on_each_member's_sign": {"agree": 3, "disagree": 0}, "on_each_pair's_order": {"agree": 3, "disagree": 0}}, "HSE06-D3(BJ) against r²SCAN+rVV10": {"on_each_member's_sign": {"agree": 3, "disagree": 0}, "on_each_pair's_order": {"agree": 3, "disagree": 0}, "mean_difference": 0.0767, "mean_absolute_difference_as_percent_of_the_mean_size": 4.9, "mean_absolute_difference_in_changes_between_members_as_percent_of_their_mean_size": 4.3}, "rev-vdW-DF2 against r²SCAN+rVV10": {"on_each_member's_sign": {"agree": 3, "disagree": 0}, "on_each_pair's_order": {"agree": 3, "disagree": 0}, "mean_difference": -0.0633, "mean_absolute_difference_as_percent_of_the_mean_size": 4.0, "mean_absolute_difference_in_changes_between_members_as_percent_of_their_mean_size": 12.9}, "RPBE against r²SCAN+rVV10": {"on_each_member's_sign": {"agree": 3, "disagree": 0}, "on_each_pair's_order": {"agree": 3, "disagree": 0}, "mean_difference": 0.04, "mean_absolute_difference_as_percent_of_the_mean_size": 8.1, "mean_absolute_difference_in_changes_between_members_as_percent_of_their_mean_size": 38.6}, "ωB97M-V on a cluster against r²SCAN+rVV10": {"on_each_member's_sign": {"agree": 2, "disagree": 0}, "on_each_pair's_order": {"agree": 1, "disagree": 0}, "mean_difference": 0.215, "mean_absolute_difference_as_percent_of_the_mean_size": 15.6, "mean_absolute_difference_in_changes_between_members_as_percent_of_their_mean_size": 13.0}}}, {"quantity": "the saddle's energy from the gas, in eV", "methods_and_checks": [{"for": ["GaN(10-10), with one NH₂ on each top Ga and one H on each top N"], "about": "Plane-wave PAW DFT on slabs in VASP 6.6.1, with no zero-point terms. A learned potential proposed the structures, r²SCAN+rVV10 converged them, and any other method is a single point on those. This sort of step missed our check against measurements. Against 4 measured apparent activation energies, of silanes with silica's OH and of water with Al–CH₃, with zero-point terms added, r²SCAN+rVV10 was off by 0.27 eV on average (31% of their mean size), and too low in 2. On the same structures the error was 0.26 eV (30%) in HSE06-D3(BJ), 0.28 eV (33%) in rev-vdW-DF2, 0.48 eV (56%) in RPBE. Of 5 differences over 0.3 eV between those cases, r²SCAN+rVV10 had the right sign in 3, and was off by 0.45 eV (55%) on average. One reference was measured in supercritical CO₂, and one is our slope through two measured rates. No barrier of a metal precursor, or on a nitride, was checked. As a rough test of energies, one molecule's ligand exchanges in r²SCAN+rVV10 released this share of a whole cycle's measured heat, which includes the film's condensation: 72% for Al₂O₃. These checks, and any counts of repeated searches, are from calculations in our DFT code, another code. On our DFT code's structures for 81 cases, VASP's barriers and energies differed from that code's by a mean 0.016 eV in r²SCAN+rVV10 (1.4% of their mean size), by 0.009 eV or less in HSE06-D3(BJ) and RPBE (under 1%), and by 0.031 eV in rev-vdW-DF2 (3%). In the 38 quickest of 64 cases that were repeated whole, r²SCAN+rVV10's values differed by a median 0.013 eV (1%). But three of those searches ended with another path or site, and had values up to fourfold, or 1.5 eV, apart. RPBE has no dispersion term, so can put a state that dispersion binds, as it does a large adsorbed molecule, far too high. The methods' agreement is therefore also counted without it."}, {"for": ["α-cristobalite SiO₂(101) with 4.9 single silanols per nm²", "β-Si₃N₄(0001) with 6.0 NH₂ and 6.0 NH per nm²"], "about": "Plane-wave PAW DFT on slabs in VASP 6.6.1, with no zero-point terms. A learned potential proposed the structures, r²SCAN+rVV10 converged them, and any other method is a single point on those. This sort of step missed our check against measurements. Against 4 measured apparent activation energies, of silanes with silica's OH and of water with Al–CH₃, with zero-point terms added, r²SCAN+rVV10 was off by 0.27 eV on average (31% of their mean size), and too low in 2. On the same structures the error was 0.26 eV (30%) in HSE06-D3(BJ), 0.28 eV (33%) in rev-vdW-DF2, 0.48 eV (56%) in RPBE. Of 5 differences over 0.3 eV between those cases, r²SCAN+rVV10 had the right sign in 3, and was off by 0.45 eV (55%) on average. One reference was measured in supercritical CO₂, and one is our slope through two measured rates. No barrier of a metal precursor, or on a nitride, was checked. As a rough test of energies, one molecule's ligand exchanges in r²SCAN+rVV10 released this share of a whole cycle's measured heat, which includes the film's condensation: 72% for Al₂O₃. These checks, and any counts of repeated searches, are from calculations in our DFT code, another code. On our DFT code's structures for 81 cases, VASP's barriers and energies differed from that code's by a mean 0.016 eV in r²SCAN+rVV10 (1.4% of their mean size), by 0.009 eV or less in HSE06-D3(BJ) and RPBE (under 1%), and by 0.031 eV in rev-vdW-DF2 (3%). In the 38 quickest of 64 cases that were repeated whole, r²SCAN+rVV10's values differed by a median 0.013 eV (1%). But three of those searches ended with another path or site, and had values up to fourfold, or 1.5 eV, apart. RPBE has no dispersion term, so can put a state that dispersion binds, as it does a large adsorbed molecule, far too high. The methods' agreement is therefore also counted without it. A value “on a cluster” is a hybrid's on the slab, corrected to the named method on a cluster that is cut from it, and so isn't independent of that hybrid's."}], "members": [{"member": "GaN(10-10), with one NH₂ on each top Ga and one H on each top N", "r²SCAN+rVV10": 1.29, "HSE06-D3(BJ)": 1.39, "rev-vdW-DF2": 1.28, "RPBE": 1.83}, {"member": "α-cristobalite SiO₂(101) with 4.9 single silanols per nm²", "r²SCAN+rVV10": 0.05, "CCSD(T) on a cluster": 0.34, "HSE06-D3(BJ)": 0.17, "rev-vdW-DF2": 0.11, "RPBE": 0.7, "ωB97M-V on a cluster": 0.34}, {"member": "β-Si₃N₄(0001) with 6.0 NH₂ and 6.0 NH per nm²", "r²SCAN+rVV10": 0.9, "HSE06-D3(BJ)": 1.01, "rev-vdW-DF2": 0.92, "RPBE": 1.34, "ωB97M-V on a cluster": 1.16}], "agreement": {"margin": 0.03, "all methods but RPBE and CCSD(T) on a cluster and ωB97M-V on a cluster": {"on_each_member's_sign": {"agree": 3, "disagree": 0}, "on_each_pair's_order": {"agree": 3, "disagree": 0}}, "all methods": {"on_each_member's_sign": {"agree": 3, "disagree": 0}, "on_each_pair's_order": {"agree": 3, "disagree": 0}}, "HSE06-D3(BJ) against r²SCAN+rVV10": {"on_each_member's_sign": {"agree": 3, "disagree": 0}, "on_each_pair's_order": {"agree": 3, "disagree": 0}, "mean_difference": 0.11, "mean_absolute_difference_as_percent_of_the_mean_size": 14.7, "mean_absolute_difference_in_changes_between_members_as_percent_of_their_mean_size": 1.6}, "rev-vdW-DF2 against r²SCAN+rVV10": {"on_each_member's_sign": {"agree": 3, "disagree": 0}, "on_each_pair's_order": {"agree": 3, "disagree": 0}, "mean_difference": 0.0233, "mean_absolute_difference_as_percent_of_the_mean_size": 4.0, "mean_absolute_difference_in_changes_between_members_as_percent_of_their_mean_size": 5.6}, "RPBE against r²SCAN+rVV10": {"on_each_member's_sign": {"agree": 3, "disagree": 0}, "on_each_pair's_order": {"agree": 3, "disagree": 0}, "mean_difference": 0.543, "mean_absolute_difference_as_percent_of_the_mean_size": 72.8, "mean_absolute_difference_in_changes_between_members_as_percent_of_their_mean_size": 16.9}, "ωB97M-V on a cluster against r²SCAN+rVV10": {"on_each_member's_sign": {"agree": 2, "disagree": 0}, "on_each_pair's_order": {"agree": 1, "disagree": 0}, "mean_difference": 0.275, "mean_absolute_difference_as_percent_of_the_mean_size": 57.9, "mean_absolute_difference_in_changes_between_members_as_percent_of_their_mean_size": 3.5}}}, {"quantity": "the adsorption energy, in eV", "methods_and_checks": [{"for": ["GaN(10-10), with one NH₂ on each top Ga and one H on each top N"], "about": "Plane-wave PAW DFT on slabs in VASP 6.6.1, with no zero-point terms. A learned potential proposed the structures, r²SCAN+rVV10 converged them, and any other method is a single point on those. This sort of step missed our check against measurements. Against 4 measured apparent activation energies, of silanes with silica's OH and of water with Al–CH₃, with zero-point terms added, r²SCAN+rVV10 was off by 0.27 eV on average (31% of their mean size), and too low in 2. On the same structures the error was 0.26 eV (30%) in HSE06-D3(BJ), 0.28 eV (33%) in rev-vdW-DF2, 0.48 eV (56%) in RPBE. Of 5 differences over 0.3 eV between those cases, r²SCAN+rVV10 had the right sign in 3, and was off by 0.45 eV (55%) on average. One reference was measured in supercritical CO₂, and one is our slope through two measured rates. No barrier of a metal precursor, or on a nitride, was checked. As a rough test of energies, one molecule's ligand exchanges in r²SCAN+rVV10 released this share of a whole cycle's measured heat, which includes the film's condensation: 72% for Al₂O₃. These checks, and any counts of repeated searches, are from calculations in our DFT code, another code. On our DFT code's structures for 81 cases, VASP's barriers and energies differed from that code's by a mean 0.016 eV in r²SCAN+rVV10 (1.4% of their mean size), by 0.009 eV or less in HSE06-D3(BJ) and RPBE (under 1%), and by 0.031 eV in rev-vdW-DF2 (3%). In the 38 quickest of 64 cases that were repeated whole, r²SCAN+rVV10's values differed by a median 0.013 eV (1%). But three of those searches ended with another path or site, and had values up to fourfold, or 1.5 eV, apart. RPBE has no dispersion term, so can put a state that dispersion binds, as it does a large adsorbed molecule, far too high. The methods' agreement is therefore also counted without it."}, {"for": ["α-cristobalite SiO₂(101) with 4.9 single silanols per nm²", "β-Si₃N₄(0001) with 6.0 NH₂ and 6.0 NH per nm²"], "about": "Plane-wave PAW DFT on slabs in VASP 6.6.1, with no zero-point terms. A learned potential proposed the structures, r²SCAN+rVV10 converged them, and any other method is a single point on those. This sort of step missed our check against measurements. Against 4 measured apparent activation energies, of silanes with silica's OH and of water with Al–CH₃, with zero-point terms added, r²SCAN+rVV10 was off by 0.27 eV on average (31% of their mean size), and too low in 2. On the same structures the error was 0.26 eV (30%) in HSE06-D3(BJ), 0.28 eV (33%) in rev-vdW-DF2, 0.48 eV (56%) in RPBE. Of 5 differences over 0.3 eV between those cases, r²SCAN+rVV10 had the right sign in 3, and was off by 0.45 eV (55%) on average. One reference was measured in supercritical CO₂, and one is our slope through two measured rates. No barrier of a metal precursor, or on a nitride, was checked. As a rough test of energies, one molecule's ligand exchanges in r²SCAN+rVV10 released this share of a whole cycle's measured heat, which includes the film's condensation: 72% for Al₂O₃. These checks, and any counts of repeated searches, are from calculations in our DFT code, another code. On our DFT code's structures for 81 cases, VASP's barriers and energies differed from that code's by a mean 0.016 eV in r²SCAN+rVV10 (1.4% of their mean size), by 0.009 eV or less in HSE06-D3(BJ) and RPBE (under 1%), and by 0.031 eV in rev-vdW-DF2 (3%). In the 38 quickest of 64 cases that were repeated whole, r²SCAN+rVV10's values differed by a median 0.013 eV (1%). But three of those searches ended with another path or site, and had values up to fourfold, or 1.5 eV, apart. RPBE has no dispersion term, so can put a state that dispersion binds, as it does a large adsorbed molecule, far too high. The methods' agreement is therefore also counted without it. A value “on a cluster” is a hybrid's on the slab, corrected to the named method on a cluster that is cut from it, and so isn't independent of that hybrid's."}], "members": [{"member": "GaN(10-10), with one NH₂ on each top Ga and one H on each top N", "r²SCAN+rVV10": -0.67, "HSE06-D3(BJ)": -0.63, "rev-vdW-DF2": -0.56, "RPBE": 0.12}, {"member": "α-cristobalite SiO₂(101) with 4.9 single silanols per nm²", "note": "In its adsorbed state a bond of the surface's own has already changed.", "r²SCAN+rVV10": -1.21, "CCSD(T) on a cluster": -1.2, "HSE06-D3(BJ)": -1.18, "rev-vdW-DF2": -1.11, "RPBE": -0.67, "ωB97M-V on a cluster": -1.14}, {"member": "β-Si₃N₄(0001) with 6.0 NH₂ and 6.0 NH per nm²", "r²SCAN+rVV10": -0.58, "HSE06-D3(BJ)": -0.55, "rev-vdW-DF2": -0.54, "RPBE": -0.08, "ωB97M-V on a cluster": -0.53}], "agreement": {"margin": 0.03, "all methods but RPBE and CCSD(T) on a cluster and ωB97M-V on a cluster": {"on_each_member's_sign": {"agree": 3, "disagree": 0}, "on_each_pair's_order": {"agree": 2, "disagree": 0, "too_close_to_tell": 1}}, "all methods": {"on_each_member's_sign": {"agree": 2, "disagree": 1}, "on_each_pair's_order": {"agree": 2, "disagree": 1}}, "HSE06-D3(BJ) against r²SCAN+rVV10": {"on_each_member's_sign": {"agree": 3, "disagree": 0}, "on_each_pair's_order": {"agree": 3, "disagree": 0}, "mean_difference": 0.0333, "mean_absolute_difference_as_percent_of_the_mean_size": 4.1, "mean_absolute_difference_in_changes_between_members_as_percent_of_their_mean_size": 1.6}, "rev-vdW-DF2 against r²SCAN+rVV10": {"on_each_member's_sign": {"agree": 3, "disagree": 0}, "on_each_pair's_order": {"agree": 2, "disagree": 0, "too_close_to_tell": 1}, "mean_difference": 0.0833, "mean_absolute_difference_as_percent_of_the_mean_size": 10.2, "mean_absolute_difference_in_changes_between_members_as_percent_of_their_mean_size": 11.1}, "RPBE against r²SCAN+rVV10": {"on_each_member's_sign": {"agree": 2, "disagree": 1}, "on_each_pair's_order": {"agree": 2, "disagree": 1}, "mean_difference": 0.61, "mean_absolute_difference_as_percent_of_the_mean_size": 74.4, "mean_absolute_difference_in_changes_between_members_as_percent_of_their_mean_size": 46.0}, "ωB97M-V on a cluster against r²SCAN+rVV10": {"on_each_member's_sign": {"agree": 2, "disagree": 0}, "on_each_pair's_order": {"agree": 1, "disagree": 0}, "mean_difference": 0.06, "mean_absolute_difference_as_percent_of_the_mean_size": 6.7, "mean_absolute_difference_in_changes_between_members_as_percent_of_their_mean_size": 3.2}}}, {"quantity": "the reaction energy, in eV", "methods_and_checks": [{"for": ["GaN(10-10), with one NH₂ on each top Ga and one H on each top N"], "about": "Plane-wave PAW DFT on slabs in VASP 6.6.1, with no zero-point terms. A learned potential proposed the structures, r²SCAN+rVV10 converged them, and any other method is a single point on those. This sort of step missed our check against measurements. Against 4 measured apparent activation energies, of silanes with silica's OH and of water with Al–CH₃, with zero-point terms added, r²SCAN+rVV10 was off by 0.27 eV on average (31% of their mean size), and too low in 2. On the same structures the error was 0.26 eV (30%) in HSE06-D3(BJ), 0.28 eV (33%) in rev-vdW-DF2, 0.48 eV (56%) in RPBE. Of 5 differences over 0.3 eV between those cases, r²SCAN+rVV10 had the right sign in 3, and was off by 0.45 eV (55%) on average. One reference was measured in supercritical CO₂, and one is our slope through two measured rates. No barrier of a metal precursor, or on a nitride, was checked. As a rough test of energies, one molecule's ligand exchanges in r²SCAN+rVV10 released this share of a whole cycle's measured heat, which includes the film's condensation: 72% for Al₂O₃. These checks, and any counts of repeated searches, are from calculations in our DFT code, another code. On our DFT code's structures for 81 cases, VASP's barriers and energies differed from that code's by a mean 0.016 eV in r²SCAN+rVV10 (1.4% of their mean size), by 0.009 eV or less in HSE06-D3(BJ) and RPBE (under 1%), and by 0.031 eV in rev-vdW-DF2 (3%). In the 38 quickest of 64 cases that were repeated whole, r²SCAN+rVV10's values differed by a median 0.013 eV (1%). But three of those searches ended with another path or site, and had values up to fourfold, or 1.5 eV, apart. RPBE has no dispersion term, so can put a state that dispersion binds, as it does a large adsorbed molecule, far too high. The methods' agreement is therefore also counted without it."}, {"for": ["α-cristobalite SiO₂(101) with 4.9 single silanols per nm²", "β-Si₃N₄(0001) with 6.0 NH₂ and 6.0 NH per nm²"], "about": "Plane-wave PAW DFT on slabs in VASP 6.6.1, with no zero-point terms. A learned potential proposed the structures, r²SCAN+rVV10 converged them, and any other method is a single point on those. This sort of step missed our check against measurements. Against 4 measured apparent activation energies, of silanes with silica's OH and of water with Al–CH₃, with zero-point terms added, r²SCAN+rVV10 was off by 0.27 eV on average (31% of their mean size), and too low in 2. On the same structures the error was 0.26 eV (30%) in HSE06-D3(BJ), 0.28 eV (33%) in rev-vdW-DF2, 0.48 eV (56%) in RPBE. Of 5 differences over 0.3 eV between those cases, r²SCAN+rVV10 had the right sign in 3, and was off by 0.45 eV (55%) on average. One reference was measured in supercritical CO₂, and one is our slope through two measured rates. No barrier of a metal precursor, or on a nitride, was checked. As a rough test of energies, one molecule's ligand exchanges in r²SCAN+rVV10 released this share of a whole cycle's measured heat, which includes the film's condensation: 72% for Al₂O₃. These checks, and any counts of repeated searches, are from calculations in our DFT code, another code. On our DFT code's structures for 81 cases, VASP's barriers and energies differed from that code's by a mean 0.016 eV in r²SCAN+rVV10 (1.4% of their mean size), by 0.009 eV or less in HSE06-D3(BJ) and RPBE (under 1%), and by 0.031 eV in rev-vdW-DF2 (3%). In the 38 quickest of 64 cases that were repeated whole, r²SCAN+rVV10's values differed by a median 0.013 eV (1%). But three of those searches ended with another path or site, and had values up to fourfold, or 1.5 eV, apart. RPBE has no dispersion term, so can put a state that dispersion binds, as it does a large adsorbed molecule, far too high. The methods' agreement is therefore also counted without it. A value “on a cluster” is a hybrid's on the slab, corrected to the named method on a cluster that is cut from it, and so isn't independent of that hybrid's."}], "members": [{"member": "GaN(10-10), with one NH₂ on each top Ga and one H on each top N", "r²SCAN+rVV10": -0.81, "HSE06-D3(BJ)": -0.73, "rev-vdW-DF2": -0.76, "RPBE": -0.58}, {"member": "α-cristobalite SiO₂(101) with 4.9 single silanols per nm²", "r²SCAN+rVV10": -0.97, "HSE06-D3(BJ)": -0.86, "rev-vdW-DF2": -0.92, "RPBE": -0.52}, {"member": "β-Si₃N₄(0001) with 6.0 NH₂ and 6.0 NH per nm²", "r²SCAN+rVV10": -1.16, "HSE06-D3(BJ)": -1.03, "rev-vdW-DF2": -1.1, "RPBE": -0.88}], "agreement": {"margin": 0.03, "all methods but RPBE": {"on_each_member's_sign": {"agree": 3, "disagree": 0}, "on_each_pair's_order": {"agree": 3, "disagree": 0}}, "all methods": {"on_each_member's_sign": {"agree": 3, "disagree": 0}, "on_each_pair's_order": {"agree": 2, "disagree": 1}}, "HSE06-D3(BJ) against r²SCAN+rVV10": {"on_each_member's_sign": {"agree": 3, "disagree": 0}, "on_each_pair's_order": {"agree": 3, "disagree": 0}, "mean_difference": 0.107, "mean_absolute_difference_as_percent_of_the_mean_size": 10.9, "mean_absolute_difference_in_changes_between_members_as_percent_of_their_mean_size": 14.3}, "rev-vdW-DF2 against r²SCAN+rVV10": {"on_each_member's_sign": {"agree": 3, "disagree": 0}, "on_each_pair's_order": {"agree": 3, "disagree": 0}, "mean_difference": 0.0533, "mean_absolute_difference_as_percent_of_the_mean_size": 5.4, "mean_absolute_difference_in_changes_between_members_as_percent_of_their_mean_size": 2.9}, "RPBE against r²SCAN+rVV10": {"on_each_member's_sign": {"agree": 3, "disagree": 0}, "on_each_pair's_order": {"agree": 2, "disagree": 1}, "mean_difference": 0.32, "mean_absolute_difference_as_percent_of_the_mean_size": 32.7, "mean_absolute_difference_in_changes_between_members_as_percent_of_their_mean_size": 62.9}}}]}